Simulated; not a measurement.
{"formula": "NaH2AsO4·H2O", "space_group": "P2_1/m", "property": "electric field gradients and quadrupole couplings", "method": {"name": "r²SCAN+rVV10", "program": "dft", "known_error": "In our tests on 74 crystals, 83 quadrupole couplings of various elements lay typically 10% from the measured ones, and within 25% four times in five, though small ones can be far off."}, "notes": ["The gradients are for atoms at rest. Vzz is the tensor's principal value of largest size. A coupling is the size of eQVzz/h, for the isotope's tabulated quadrupole moment Q (Stone, IAEA, INDC(NDS)-0833, 2021). A site's number counts its element's sites in the structure's order.", "Our tests had no ²H. Where water or a CH₃, NH₃ or NH₄ group turns, a measured coupling is an average, and can be far smaller.", "The remaining notes are on the crystal's structure and ground state.", "The gap in r²SCAN+rVV10 is typically 20 to 30% too narrow, by our tests."], "caution": "Some of these results are doubtful; see the notes after them.", "values": {"sites": {"Na": {"Vzz_1e21_V_per_m2": 0.69, "asymmetry": 0.86, "isotope": "23Na", "quadrupole_coupling_size_MHz": 1.73, "highest_NQR_line_MHz": 0.968}, "H1": {"Vzz_1e21_V_per_m2": 3.35, "asymmetry": 0.14, "isotope": "2H", "quadrupole_coupling_size_MHz": 0.232, "highest_NQR_line_MHz": 0.182}, "H2": {"Vzz_1e21_V_per_m2": 3.65, "asymmetry": 0.13, "isotope": "2H", "quadrupole_coupling_size_MHz": 0.252, "highest_NQR_line_MHz": 0.197}, "H3": {"Vzz_1e21_V_per_m2": 2.36, "asymmetry": 0.16, "isotope": "2H", "quadrupole_coupling_size_MHz": 0.163, "highest_NQR_line_MHz": 0.129}, "As": {"Vzz_1e21_V_per_m2": -9.55, "asymmetry": 0.4, "Vzz_axis": "at 15° to its shortest bond (to O)", "isotope": "75As", "quadrupole_coupling_size_MHz": 71.8, "highest_NQR_line_MHz": 36.8}, "O1": {"Vzz_1e21_V_per_m2": -13.3, "asymmetry": 0.84, "isotope": "17O", "quadrupole_coupling_size_MHz": 8.24, "highest_NQR_line_MHz": 2.24}, "O2": {"Vzz_1e21_V_per_m2": 12.3, "asymmetry": 0.3, "isotope": "17O", "quadrupole_coupling_size_MHz": 7.61, "highest_NQR_line_MHz": 2.24}, "O3": {"Vzz_1e21_V_per_m2": 14.0, "asymmetry": 0.08, "isotope": "17O", "quadrupole_coupling_size_MHz": 8.68, "highest_NQR_line_MHz": 2.6}, "O4": {"Vzz_1e21_V_per_m2": -12.7, "asymmetry": 0.93, "isotope": "17O", "quadrupole_coupling_size_MHz": 7.88, "highest_NQR_line_MHz": 2.11}}}, "structure": {"cell": {"a": 5.353, "b": 7.06, "c": 5.844, "beta": 92.54}, "sites": [["Na", "2a", 0, 0, 0], ["H", "2e", 0.3256, 0.25, 0.7946], ["H", "2e", 0.4542, 0.25, 0.0387], ["H", "4f", 0.2526, 0.059, 0.415], ["As", "2e", 0.6882, 0.25, 0.4775], ["O", "2e", 0.2905, 0.25, 0.9581], ["O", "2e", 0.3746, 0.25, 0.5013], ["O", "2e", 0.7728, 0.25, 0.2097], ["O", "4f", 0.1926, 0.5682, 0.3542]], "relaxed_in": "r²SCAN+rVV10", "starting_structure": "a measured one, of the deuterated compound, from the Crystallography Open Database"}, "ground_state": {"method": "r²SCAN+rVV10", "program": "dft", "energy_above_hull_meV_per_atom": 0, "magnetic_order": "none"}, "notes_on_the_results": {"notes": ["By Löwdin's projections, As's p orbital along the axis of Vzz holds 0.67 electrons, and the two across it 0.66 each on average. These counts move charge from anions to cations, so they compare only between sites with like neighbours, and to about 0.03 electron. In our tests an imbalance of under 0.2 electron followed the gradient poorly.", "Where the asymmetry is near 1, Vzz's sign and axis say little.", "The remaining notes are on the crystal's structure and ground state.", "Its volume ends 6% smaller than in the measured structure from which it began. The calculation leaves out thermal and zero-point expansion."]}, "run_times": {"this_property": ["r²SCAN+rVV10 single point with electric field gradients (22 atoms, 180 k-points): 17 s on 16 vCPUs (Intel Xeon).", "r²SCAN+rVV10 single point (22 atoms, 180 k-points): 10 s on 16 vCPUs (AMD EPYC).", "Together these used 7.2 vCPU-minutes."]}}